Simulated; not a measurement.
{"formula": "Cd2SiO4", "space_group": "Fddd", "property": "the elastic constants, and the bulk, shear and Young's moduli", "method": {"name": "small strains, starting from the crystal as relaxed in revTPSS", "program": "VASP 6.6.1", "run_in": "revTPSS", "as_run": ["VASP strained the relaxed crystal, in revTPSS."], "by_quantity": ["bulk modulus: revTPSS, Hill's mean"], "in_general": "The cell is strained slightly along each independent direction, its atoms are relaxed, and the elastic constants are read from the stresses, in the ground state's own method and magnetic order. The moduli are Hill's means for a dense polycrystal at 0 K. They say how a perfect crystal gives at first, and nothing of when it yields or breaks. Our DFT code, VASP or ABINIT gives the forces and stresses, and our own scripts fit the constants to them. Outside our DFT code they also relax the atoms, and they correct VASP's stress for its cutoff."}, "notes": ["VASP strained the relaxed crystal, in revTPSS."], "structure": {"origin_choice": 2, "cell": {"a": 6.014, "b": 9.84, "c": 11.932}, "sites": [["Cd", "16f", 0.125, 0.4399, 0.125], ["Si", "8a", 0.125, 0.125, 0.125], ["O", "32h", 0.0307, 0.2702, 0.4492]], "relaxed_in": "revTPSS", "starting_structure": "a calculated one from the Materials Project"}, "values": {"bulk_modulus_in_GPa": 121, "shear_modulus_in_GPa": 41, "Young's_modulus_in_GPa": 111}, "notes_on_the_results": {"notes": ["Elastic constants in GPa (atoms relaxed under strains of about 1%, x along a and y in the plane of a and b): C₁₁ = 183, C₁₂ = 66.2, C₁₃ = 128, C₂₂ = 151, C₂₃ = 81.6, C₃₃ = 268, C₄₄ = 22.5, C₅₅ = 51.2, C₆₆ = 38.1.", "A polycrystal, by Hill's mean: bulk modulus 121 GPa, shear modulus 41.3 GPa, Young's modulus 111 GPa, Poisson's ratio 0.35."]}, "run_times": {"this_calculation": ["The learned potential PET-OMat, finite-difference Hessian to precondition DFT's relaxation, 7 runs (14 atoms): 9 to 12 s each on 4 vCPUs (AMD EPYC), summing to 77 s.", "VASP, revTPSS relaxation in a fixed cell for the elastic constants, 7 runs (14 atoms, 5×5×5 k-mesh): from 3.8 min to 7.5 min (both of those: 3 steps) on 16 vCPUs (AMD EPYC), summing to 35 min.", "Together these used 9.4 vCPU-hours."]}}